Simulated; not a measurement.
{"formula": "SrSiO3", "space_group": "C2/c", "property": "phonon spectrum", "method": {"name": "harmonic phonons by finite displacements in r²SCAN", "program": "The DFT code for the forces and phonopy 4.13 for the interpolation, with our own scripts for the force constants and sums", "known_error": "In our tests of r²SCAN on insulators without moments, the highest optical frequency at Γ, without any longitudinal shift, was typically 1.3% from the measured one (91 crystals) and the entropy at 298 K 1.2% (62), with nine in ten within about 6 and 4%, but one soft polar mode was 30% too low."}, "notes": ["The force constants are from frozen waves at 6 distinct wavevectors, on a superlattice that is at least 14 Å across.", "The LO–TO splitting is from Born charges and ε∞ found by perturbation theory with r²SCAN.", "The sums over the modes are given whether or not the crystal survives to each temperature, and leave out anharmonicity and thermal expansion.", "An instability between the calculated wavevectors could be missed, as could a weak one to a uniform strain.", "The Debye temperature is that of a Debye spectrum with the same mean frequency, and can lie far from the usual one, which rests on the sound waves.", "The dispersion's lines are in the reciprocal axes of the conventional cell, and run from Γ up to the wave that doubles the primitive cell. A point with * is interpolated, which is least sure for the lowest branches, and can make a real mode imaginary. At ζ = 0 the longitudinal modes have their shift for that direction.", "Wavevectors q are in the reciprocal axes of the conventional cell.", "The remaining notes are on the crystal's structure and ground state.", "The gap in r²SCAN is typically 20 to 30% too narrow, by our tests."], "structure": {"cell": {"a": 12.346, "b": 7.152, "c": 10.892, "beta": 111.61}, "sites": [["Sr", "4c", 0.25, 0.25, 0], ["Sr", "8f", 0.0869, 0.2404, 0.4991], ["Si", "4e", 0, 0.8316, 0.25], ["Si", "8f", 0.1239, 0.4579, 0.2463], ["O", "4e", 0, 0.3686, 0.25], ["O", "8f", 0.0472, 0.0654, 0.8892], ["O", "8f", 0.1067, 0.3105, 0.7482], ["O", "8f", 0.127, 0.4079, 0.105], ["O", "8f", 0.2224, 0.4059, 0.3846]], "relaxed_in": "r²SCAN", "starting_structure": "a measured one from the Crystallography Open Database"}, "values": {"has_imaginary_modes": false, "highest_frequency_cm-1": 1148, "optical_frequencies_at_gamma_cm-1": [89, 92, 119, 120, 124, 126, 127, 128, 129, 130, 132, 134, 137, 140, 140, 140, 164, 166, 166, 167, 170, 172, 177, 177, 178, 182, 184, 187, 193, 198, 200, 215, 219, 282, 285, 289, 294, 298, 300, 322, 324, 324, 327, 336, 338, 348, 350, 361, 364, 420, 423, 424, 424, 463, 463, 480, 484, 494, 494, 539, 544, 545, 554, 566, 566, 698, 700, 700, 703, 903, 903, 914, 919, 921, 925, 968, 968, 971, 971, 975, 977, 1048, 1056, 1058, 1062, 1064, 1148], "frequencies_at_zone_boundary_cm-1": {"q = (0, 0, 1/2)": [61, 61, 62, 62, 106, 106, 117, 117, 122, 122, 129, 129, 131, 131, 135, 135, 136, 136, 144, 144, 159, 159, 169, 169, 172, 172, 176, 176, 178, 178, 194, 194, 205, 205, 266, 266, 279, 279, 294, 294, 298, 298, 319, 319, 326, 326, 342, 342, 355, 355, 358, 358, 422, 422, 424, 424, 463, 463, 477, 477, 498, 498, 545, 545, 554, 554, 566, 566, 698, 698, 702, 702, 903, 903, 915, 915, 924, 924, 968, 968, 971, 971, 976, 976, 1057, 1057, 1063, 1063, 1148, 1148], "q = (1/2, 1/2, 1/2)": [74, 80, 83, 92, 94, 96, 101, 105, 110, 116, 121, 122, 129, 133, 134, 136, 144, 149, 151, 154, 155, 161, 162, 163, 167, 179, 182, 190, 191, 191, 197, 197, 200, 209, 211, 222, 267, 272, 278, 279, 285, 290, 324, 329, 332, 341, 345, 356, 358, 368, 370, 373, 429, 431, 444, 445, 454, 454, 478, 479, 482, 491, 536, 537, 549, 558, 571, 572, 702, 703, 710, 712, 903, 903, 915, 916, 920, 929, 969, 971, 978, 985, 990, 993, 1061, 1064, 1066, 1069, 1091, 1092], "q = (1, 0, 0)": [75, 80, 80, 84, 85, 107, 107, 111, 114, 117, 121, 124, 126, 128, 135, 135, 136, 147, 150, 152, 160, 165, 166, 170, 175, 176, 182, 184, 191, 191, 193, 197, 199, 204, 214, 223, 267, 270, 279, 280, 282, 291, 326, 330, 331, 338, 343, 357, 362, 366, 373, 376, 430, 433, 444, 444, 453, 454, 478, 481, 483, 488, 535, 540, 548, 555, 571, 572, 702, 702, 710, 713, 903, 903, 908, 918, 922, 933, 970, 972, 978, 981, 990, 994, 1059, 1061, 1067, 1075, 1089, 1091], "q = (1, 0, 1/2)": [76, 76, 90, 90, 100, 100, 102, 102, 111, 111, 124, 124, 130, 130, 132, 132, 144, 144, 151, 151, 163, 163, 172, 172, 175, 175, 184, 184, 186, 186, 196, 196, 201, 201, 214, 214, 267, 267, 280, 280, 288, 288, 328, 328, 339, 339, 348, 348, 367, 367, 369, 369, 431, 431, 444, 444, 454, 454, 477, 477, 488, 488, 537, 537, 552, 552, 571, 571, 705, 705, 710, 710, 903, 903, 912, 912, 932, 932, 971, 971, 982, 982, 994, 994, 1057, 1057, 1062, 1062, 1095, 1095], "q = (1/2, 1/2, 0)": [79, 81, 81, 87, 92, 99, 102, 112, 112, 117, 118, 123, 129, 130, 132, 135, 137, 146, 155, 156, 164, 168, 169, 172, 173, 178, 179, 181, 183, 186, 193, 197, 198, 205, 211, 218, 269, 270, 278, 280, 284, 294, 325, 326, 338, 340, 342, 353, 365, 368, 369, 376, 428, 433, 444, 445, 453, 454, 478, 479, 485, 487, 535, 540, 542, 559, 571, 572, 697, 706, 708, 715, 903, 903, 908, 914, 929, 932, 970, 970, 981, 984, 986, 1005, 1056, 1056, 1063, 1066, 1087, 1101]}, "dispersion_cm-1": {"(ζ, 0, 0)": {"ζ = 0": [0, 0, 0, 89, 92, 119, 120, 124, 126, 127, 128, 129, 130, 132, 136, 137, 140, 140, 145, 164, 166, 167, 167, 170, 172, 177, 177, 181, 184, 187, 193, 198, 200, 207, 215, 238, 285, 288, 289, 294, 298, 300, 324, 324, 326, 327, 336, 338, 348, 350, 361, 364, 423, 423, 424, 455, 463, 464, 480, 484, 493, 494, 541, 544, 545, 554, 566, 566, 698, 700, 703, 723, 903, 903, 919, 921, 925, 933, 968, 971, 971, 975, 977, 997, 1056, 1058, 1062, 1063, 1079, 1148], "ζ = 1/2*": [49, 50, 84, 89, 91, 103, 110, 114, 119, 122, 124, 124, 130, 131, 132, 135, 138, 140, 146, 157, 159, 164, 168, 176, 177, 178, 178, 180, 182, 189, 191, 202, 205, 212, 213, 224, 273, 280, 285, 287, 289, 294, 323, 326, 332, 333, 339, 349, 358, 361, 365, 367, 426, 427, 439, 452, 457, 458, 478, 485, 486, 492, 539, 540, 546, 554, 567, 569, 699, 701, 706, 719, 903, 903, 912, 922, 922, 933, 970, 972, 975, 975, 985, 997, 1058, 1059, 1064, 1067, 1077, 1128], "ζ = 1": [75, 80, 80, 84, 85, 107, 107, 111, 114, 117, 121, 124, 126, 128, 135, 135, 136, 147, 150, 152, 160, 165, 166, 170, 175, 176, 182, 184, 191, 191, 193, 197, 199, 204, 214, 223, 267, 270, 279, 280, 282, 291, 326, 330, 331, 338, 343, 357, 362, 366, 373, 376, 430, 433, 444, 444, 453, 454, 478, 481, 483, 488, 535, 540, 548, 555, 571, 572, 702, 702, 710, 713, 903, 903, 908, 918, 922, 933, 970, 972, 978, 981, 990, 994, 1059, 1061, 1067, 1075, 1089, 1091]}, "(0, ζ, 0)": {"ζ = 0": [0, 0, 0, 89, 92, 120, 121, 124, 126, 128, 129, 130, 130, 132, 134, 137, 140, 140, 143, 164, 166, 166, 168, 170, 172, 177, 178, 183, 184, 187, 193, 198, 200, 215, 219, 221, 282, 285, 294, 294, 300, 300, 322, 324, 325, 327, 338, 338, 348, 350, 361, 364, 420, 423, 424, 463, 463, 463, 480, 484, 493, 494, 539, 544, 545, 554, 566, 566, 698, 700, 703, 728, 903, 903, 914, 919, 921, 946, 968, 968, 971, 975, 976, 1024, 1048, 1056, 1058, 1062, 1064, 1148], "ζ = 1/2*": [66, 81, 90, 91, 96, 98, 106, 110, 112, 117, 119, 124, 125, 129, 132, 137, 138, 142, 150, 155, 165, 166, 170, 173, 175, 176, 178, 186, 186, 189, 191, 196, 199, 201, 210, 221, 273, 274, 276, 278, 285, 285, 325, 329, 334, 340, 344, 354, 362, 369, 370, 373, 431, 434, 444, 448, 450, 451, 479, 479, 486, 486, 536, 540, 541, 560, 571, 573, 699, 703, 710, 717, 902, 903, 912, 913, 922, 936, 974, 977, 978, 978, 987, 1005, 1050, 1060, 1067, 1072, 1073, 1106], "ζ = 1": [75, 80, 80, 84, 85, 107, 107, 111, 114, 117, 121, 124, 126, 128, 135, 135, 136, 147, 150, 152, 160, 165, 166, 170, 175, 176, 182, 184, 191, 191, 193, 197, 199, 204, 214, 223, 267, 270, 279, 280, 282, 291, 326, 330, 331, 338, 343, 357, 362, 366, 373, 376, 430, 433, 444, 444, 453, 454, 478, 481, 483, 488, 535, 540, 548, 555, 571, 572, 702, 702, 710, 713, 903, 903, 908, 918, 922, 933, 970, 972, 978, 981, 990, 994, 1059, 1061, 1067, 1075, 1089, 1091]}, "(0, 0, ζ)": {"ζ = 0": [0, 0, 0, 89, 92, 119, 120, 124, 126, 127, 128, 129, 130, 132, 134, 137, 140, 140, 140, 164, 166, 167, 167, 170, 172, 177, 177, 178, 184, 186, 187, 193, 200, 200, 215, 281, 285, 289, 290, 294, 298, 300, 322, 324, 324, 327, 336, 338, 348, 350, 361, 364, 420, 423, 423, 424, 463, 463, 480, 484, 493, 494, 544, 545, 554, 554, 566, 566, 698, 700, 700, 703, 903, 903, 914, 919, 921, 925, 968, 968, 971, 971, 975, 977, 1056, 1058, 1062, 1063, 1147, 1148], "ζ = 1/4*": [32, 33, 54, 82, 84, 117, 121, 121, 125, 128, 129, 130, 131, 132, 134, 136, 138, 142, 143, 154, 161, 163, 167, 168, 171, 172, 176, 176, 180, 181, 185, 198, 201, 207, 238, 276, 283, 287, 291, 293, 298, 300, 319, 324, 326, 327, 332, 345, 350, 352, 360, 362, 421, 422, 424, 424, 463, 463, 475, 485, 491, 499, 544, 545, 554, 554, 566, 566, 698, 699, 701, 703, 903, 903, 914, 917, 922, 925, 968, 968, 971, 971, 976, 977, 1056, 1058, 1063, 1063, 1147, 1148], "ζ = 1/2": [61, 61, 62, 62, 106, 106, 117, 117, 122, 122, 129, 129, 131, 131, 135, 135, 136, 136, 144, 144, 159, 159, 169, 169, 172, 172, 176, 176, 178, 178, 194, 194, 205, 205, 266, 266, 279, 279, 294, 294, 298, 298, 319, 319, 326, 326, 342, 342, 355, 355, 358, 358, 422, 422, 424, 424, 463, 463, 477, 477, 498, 498, 545, 545, 554, 554, 566, 566, 698, 698, 702, 702, 903, 903, 915, 915, 924, 924, 968, 968, 971, 971, 976, 976, 1057, 1057, 1063, 1063, 1148, 1148]}}, "density_of_states": {"bin_width_cm-1": 100, "percent_of_modes": [6, 30, 11, 11, 11, 7, 1, 4, 0, 13, 6, 1]}, "mean_frequency_cm-1": 434, "mean_frequency_by_element_cm-1": {"Sr": 138, "Si": 592, "O": 479}, "debye_temperature_of_the_mean_frequency_K": 832, "widest_gap_cm-1": 174, "branch_groups": [{"branches": 42, "range_cm-1": [0, 300], "kinetic_energy_percent": {"O": 47, "Sr": 42, "Si": 11}}, {"branches": 10, "range_cm-1": [319, 376], "kinetic_energy_percent": {"O": 90}}, {"branches": 6, "range_cm-1": [420, 464], "kinetic_energy_percent": {"O": 62, "Si": 38}}, {"branches": 4, "range_cm-1": [474, 500], "kinetic_energy_percent": {"O": 77, "Si": 22}}, {"branches": 6, "range_cm-1": [535, 573], "kinetic_energy_percent": {"O": 74, "Si": 26}}, {"branches": 4, "range_cm-1": [697, 728], "kinetic_energy_percent": {"Si": 61, "O": 38}}, {"branches": 6, "range_cm-1": [902, 946], "kinetic_energy_percent": {"O": 76, "Si": 24}}, {"branches": 6, "range_cm-1": [968, 1024], "kinetic_energy_percent": {"O": 80, "Si": 20}}, {"branches": 6, "range_cm-1": [1048, 1148], "kinetic_energy_percent": {"O": 52, "Si": 48}}], "zero_point_energy_meV_per_atom": 80.6, "vibrational_free_energy_meV_per_atom": {"50 K": 80, "100 K": 79, "200 K": 70, "298 K": 53, "600 K": -30, "1000 K": -192}, "vibrational_entropy_J_per_K_mol_atoms": {"50 K": 1.3, "100 K": 5.1, "200 K": 12.7, "298 K": 19.0, "600 K": 33.0, "1000 K": 44.7}, "isochoric_heat_capacity_J_per_K_mol_atoms": {"50 K": 3.1, "100 K": 8.1, "200 K": 14.0, "298 K": 17.4, "600 K": 22.1, "1000 K": 23.8}, "isochoric_specific_heat_at_298_K_J_per_g_K": 0.532, "mean_on_site_force_constant_N_per_m": {"Sr": 116, "Si": 759, "O": 306}, "rms_displacement_along_one_axis_at_298_K_Å": {"Sr": 0.082, "Si": 0.072, "O": 0.095}, "rms_displacement_along_one_axis_at_0_K_Å": {"Sr": 0.04, "Si": 0.042, "O": 0.059}, "rms_displacement_by_axis_at_298_K_Å": {"Sr": {"a": 0.084, "b": 0.085, "c": 0.079}, "Si": {"a": 0.074, "b": 0.074, "c": 0.069}, "O": {"a": 0.096, "b": 0.097, "c": 0.091}}}, "measured": ["The measured heat capacity is 17.7 J/(K·mol of atoms), at 298 K (quoted by the CRC Handbook of Chemistry and Physics, 2000).", "The measured standard entropy is 19.34 J/(K·mol of atoms), at 298.15 K (quoted by the CRC Handbook of Chemistry and Physics, 2000).", "A measured heat capacity is at constant pressure, and so tends to lie above one at constant volume. It also includes any share of the spins and of the conduction electrons.", "A measured entropy includes any share of the spins and of the conduction electrons, and what expansion adds, which a value at a fixed volume leaves out.", "Measured: heat capacity 21.16 cal/(mol K) (298 K).", "Measured: heat capacity 88.5 J/(mol K) (298 K).", "Measured: standard entropy 96.6 J/(mol K) (298 K).", "Measured: standard entropy 96.6 J/(mol K), or 19.3 J/(K·mol of atoms) (298 K)."], "ground_state": {"method": "r²SCAN", "program": "dft", "energy_above_hull_meV_per_atom": 0, "magnetic_order": "none"}, "notes_on_the_results": {"notes": ["The optical frequencies at Γ are without the shift of the longitudinal modes, which takes none above the highest.", "The zone's boundary is listed only where a wave doubles the cell. The softest mode there has 64% of its kinetic energy on Sr, 23% on O and 12% on Si, and moves the atoms mostly along b. Sr moves furthest."]}, "run_times": {"this_property": ["r²SCAN single point (30 atoms, 32 k-points): 19 s on 4 vCPUs (AMD EPYC).", "r²SCAN single point, 215 runs: from 8 s (30 atoms, 32 k-points) to 28 s (60 atoms, 16 k-points) on 16 vCPUs, summing to 69 min.", "r²SCAN DFPT permittivity and Born charges with their ground state (30 atoms, 24 k-points, further k-points of its own for the field's response): 17 s on 16 vCPUs (AMD EPYC).", "phonopy, phonon spectrum and thermal properties from given force constants (30 atoms): 22 s on 4 vCPUs (Intel Xeon).", "phonopy, phonon density of states from given force constants (30 atoms): 3 s on 4 vCPUs (AMD EPYC).", "phonopy, phonon dispersion from given force constants (30 atoms): 2 s on 4 vCPUs (AMD EPYC).", "Together these used 18 vCPU-hours."]}}